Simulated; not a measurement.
{"formula": "ScAlGe2", "space_group": "P4/mmm", "property": "Bader charges", "method": {"name": "r²SCAN, with Bader's analysis of the density", "program": "our DFT code", "known_error": "In our tests on over 100 crystals, our DFT code's and VASP's mean charges of an element differed by 0.01 e in the median, and by about 0.3 e at most, in perchlorates, where our DFT code's match a calculation with all the electrons."}, "notes": ["A Bader charge is not an oxidation state: in a salt it's usually smaller, and in an alloy it also counts how the atoms share the space.", "Our own script averages the atoms' charges, and gives any maximum of the density on a bond between two like atoms of a non-metal or metalloid to those atoms.", "Electrons between the atoms, as in an electride, count as an atom's unless the density has a maximum there."], "values": {"mean_charges_e": {"Sc": 1.45, "Al": 0.61, "Ge": -1.03}, "mean_basin_volumes_Å3": {"Sc": 11.2, "Al": 14.1, "Ge": 22.4}}, "structure": {"cell": {"a": 4.257, "c": 3.871}, "sites": [["Sc", "1a", 0, 0, 0], ["Al", "1c", 0.5, 0.5, 0], ["Ge", "2e", 0, 0.5, 0.5]], "relaxed_in": "r²SCAN", "starting_structure": "a calculated one from the Alexandria database"}, "ground_state": {"method": "r²SCAN", "program": "our DFT code", "energy_above_hull_meV_per_atom": 136, "magnetic_order": "none"}, "run_times": {"this_property": ["Our DFT code, r²SCAN single point with Bader charges (4 atoms, 2,904 k-points): 16 s on 4 vCPUs (Intel Xeon)."]}}